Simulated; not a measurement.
{"formula": "AgMn(PO4)2", "space_group": "C2/m", "property": "effective masses", "method": {"name": "r²SCAN+U without spin–orbit coupling or phonons, as the bare bands' conductivity masses, averaged over each edge's carriers at 300 K", "program": "Our DFT code and BoltzTraP2 26.3.1", "known_error": "We have no test on magnets, whose masses depend strongly on the functional and the U."}, "notes": ["A carrier's mass is the harmonic mean over directions.", "The distance to the next band is the least at one k-point, among the states within 0.1 eV of the edge.", "The moments are held in their order, which a real crystal may have lost at 300 K. Another order, even of nearly the same energy, can halve or double a heavy mass.", "These masses can depend strongly on the U, and with the same U two codes differed by a quarter in one of our tests. Real carriers in such a crystal may hop as small polarons, which are left out.", "The remaining notes are on the crystal's structure and ground state.", "r²SCAN+U can choose the wrong magnetic order, or give one to a crystal that really has none."], "caution": "Some of these results are doubtful; see the notes after them.", "structure": {"cell": {"a": 7.857, "b": 5.169, "c": 6.829, "beta": 93.26}, "sites": [["Ag", "2a", 0, 0, 0], ["Mn", "2c", 0, 0, 0.5], ["P", "4i", 0.3451, 0, 0.2826], ["O", "4i", 0.2299, 0, 0.4546], ["O", "4i", 0.2585, 0, 0.0793], ["O", "8j", 0.0374, 0.2556, 0.7007]], "relaxed_in": "r²SCAN+U (U = 1.7 eV on Mn)", "starting_structure": "a calculated one, made by putting other elements into a structure from the Materials Project or the Crystallography Open Database and relaxing it with the learned potential PET-OMat"}, "values": {"electron_mass_mₑ": 1.6, "electron_masses_by_direction_mₑ": {"at 5° from the normal to the ab plane": 1.2, "along b": 1.6, "at 5° from a": 2.2}, "electron_density_of_states_mass_mₑ": 1.4, "effective_density_of_conduction_states_at_300_K_per_cm3": 4.3e+19, "distance_to_the_next_conduction_band_of_its_spin_eV": 1.21, "hole_mass_mₑ": 1.5, "hole_masses_by_direction_mₑ": {"at 12° from [101]": 0.88, "along b": 1.8, "at 4° from [10−1]": 2.8}, "hole_density_of_states_mass_mₑ": 2.4, "effective_density_of_valence_states_at_300_K_per_cm3": 9.6e+19, "distance_to_the_next_valence_band_of_its_spin_eV": 0.17}, "ground_state": {"method": "r²SCAN+U", "program": "our DFT code", "energy_above_hull_meV_per_atom": 16, "magnetic_order": "antiferromagnetic"}, "repeats": [{"of": "a calculation of effective masses", "report": ["Carrier masses, on the structure that our DFT code relaxed, by BoltzTraP2 on VASP's bands in r²SCAN+U without spin–orbit coupling, whose gap is 0.45 eV. They are averaged over the carriers in all of a band edge's valleys at 300 K, with one relaxation time.", "Electrons: 1.24 mₑ at 6° from the normal to the ab plane, 1.60 along b and 2.17 at 6° from a, with a harmonic mean of 1.59. Their density-of-states mass, with all bands and valleys, is 1.43 mₑ. At the edge's own wavevector, the next band of its spin lies 1.39 eV higher. Among the states within 0.1 eV of the edge, that vertical distance falls to about 1.27 eV.", "Holes: 1.03 mₑ at 14° from [101], 1.64 along b and 2.91 at 6° from [10−1], with a harmonic mean of 1.56. Their density-of-states mass, with all bands and valleys, is 2.87 mₑ. At the edge's own wavevector, the next band of its spin lies 0.54 eV lower. Among the states within 0.1 eV of the edge, that vertical distance falls to about 0.16 eV.", "The magnetic cell is twice as large as the crystal's primitive cell. That folds the bands, so the next band can be the same one, brought from another wavevector.", "Each run chooses its own uniform k-mesh, which here has 200 points, so part of any difference from another run may be the mesh's.", "These masses can depend strongly on the U, and with the same U two codes differed by a quarter in one of our tests. Real carriers in such a crystal may hop as small polarons, which are left out.", "VASP can't search for the lowest filling of the d orbitals, so it was started from the one that our DFT code found, and kept that."], "run_times": {"this_calculation": ["Our DFT code, r²SCAN+U single point, 7 runs (24 atoms, spin-polarised): from 12 s (24 k-points, light settings) to 26 s (36 k-points) on 4 vCPUs (AMD EPYC), summing to 2.3 min.", "Our DFT code, r²SCAN+U single point (24 atoms, 144 k-points, spin-polarised): 14 s on 16 vCPUs (AMD EPYC).", "Our DFT code, r²SCAN+U search for the lowest filling of the orbitals, 2 runs (24 atoms, 12 k-points, spin-polarised, light settings): 10 to 11 s each on 4 vCPUs (AMD EPYC).", "BoltzTraP2, band interpolation and Boltzmann transport (24 atoms, 10 bands, 578 irreducible k-points): 7 s on 4 vCPUs (AMD EPYC)."]}}], "notes_on_the_results": {"notes": ["The gap of these bands, 0.44 eV, is well under HSE06's, 1.77, but HSE06 can overstate the gaps of such compounds, so either may be the nearer.", "The real crystal may be a metal, without these band edges.", "The magnetic cell is twice as large as the crystal's primitive cell. That folds the bands, so the next band can be the same one, brought from another wavevector.", "The remaining notes are on the crystal's structure and ground state.", "The crystal has moments on Ag, which has no U, and in our tests on such compounds the gap in r²SCAN+U was typically a third of HSE06's."]}, "run_times": {"this_property": ["Our DFT code, r²SCAN+U single point with band energies, 5 runs (24 atoms, 144 k-points, spin-polarised): from 24 s (bands at 63 k-points) to 50 s (bands at 320 k-points) on 16 vCPUs (AMD EPYC), summing to 3.2 min.", "BoltzTraP2, band interpolation and Boltzmann transport (24 atoms, 10 bands, 569 irreducible k-points): 7 s on 4 vCPUs (AMD EPYC).", "Together these used 52 vCPU-minutes."]}}